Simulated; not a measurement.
{"formula": "MoSe2", "space_group": "R3m", "property": "electronic permittivity and Born charges", "method": {"name": "HSE06 perturbation theory, with the ions held, on the structure from r²SCAN+rVV10", "program": "dft", "known_error": "In our tests of HSE06 on 19 crystals without moments, the electronic permittivity was typically 2% from the measured one, and at worst 35% too low."}, "notes": ["The indices and the reflectance, at normal incidence, hold well below the gap and above the vibrations, and the polarisability is by Clausius and Mossotti's relation. A single permittivity is a mean over directions, and the single index and the reflectance follow from the mean electronic permittivity. The principal indices are listed lowest first, and the birefringence is their spread.", "Tensors have x along a and y in the plane of a and b, and a Born tensor is that of the atom at its site's listed position, with a row for each direction of the field. An element's sites are numbered in the structure's order.", "The structure's stability wasn't tested in HSE06."], "caution": "Some of these results are doubtful; see the notes after them.", "values": {"electronic_permittivity": 12.6, "refractive_index": 3.55, "principal_refractive_indices": [2.554, 3.962, 3.962], "birefringence": 1.408, "reflectance_below_the_gap": 0.315, "electronic_polarisability_Å3_per_formula_unit": 11.8, "electronic_permittivity_tensor": [[15.7, 0, 0], [0, 15.7, 0], [0, 0, 6.52]], "born_charges_e": [{"site": "Mo", "mean": -1.45, "tensor": [[-1.78, 0, 0], [0, -1.78, 0], [0, 0, -0.79]]}, {"site": "Se1", "mean": 0.74, "tensor": [[0.9, 0, 0], [0, 0.9, 0], [0, 0, 0.43]]}, {"site": "Se2", "mean": 0.71, "tensor": [[0.88, 0, 0], [0, 0.88, 0], [0, 0, 0.36]]}]}, "measured": ["Measured on MoSe2 (2H, P63/mmc): electronic permittivity 17.1 (in the basal plane, infrared reflectivity).", "Measured on MoSe2 (2H, P63/mmc): refractive index 4.83 (at 750 nm, Kramers-Kronig reflectivity).", "Measured on MoSe2 (2H, P63/mmc): refractive index 4.93 (at 590 nm, Kramers-Kronig reflectivity).", "Measured on MoSe2 (2H, P63/mmc): refractive index 4.8 (at 630 nm, Kramers-Kronig reflectivity).", "Measured on MoSe2 (layered, uniaxial, P63/mmc): size of the birefringence 1.44 (at 1550 nm, optically negative, spectroscopic ellipsometry)."], "structure": {"cell": {"a": 3.308, "c": 19.604}, "sites": [["Mo", "3a", 0, 0, 0], ["Se", "3a", 0, 0, 0.2489], ["Se", "3a", 0, 0, 0.4178]], "relaxed_in": "r²SCAN+rVV10", "starting_structure": "a calculated one from the Open Quantum Materials Database"}, "ground_state": {"method": "r²SCAN+rVV10", "program": "dft", "energy_above_hull_meV_per_atom": 0, "magnetic_order": "none"}, "notes_on_the_results": {"notes": ["Where the gap without exact exchange is narrow or closed, as it is here, HSE06's electronic permittivity can be far off.", "The remaining notes are on the crystal's structure and ground state.", "At its size, the gap in r²SCAN+rVV10 is typically 20 to 40% too narrow, by our tests, and can be under half the real one."]}, "run_times": {"this_property": ["HSE06 single point (3 atoms, 81 k-points): 11 s on 16 vCPUs (AMD EPYC).", "HSE06 DFPT permittivity and Born charges with their ground state, 2 runs (3 atoms): 2.4 min (81 k-points) and 11 min (432 k-points, 576-point k-mesh for the field's response in a reduced basis, 48-point k-mesh for the exact exchange in that response) on 16 vCPUs (Intel Xeon).", "Together these used 3.6 vCPU-hours."]}}